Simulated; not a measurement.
{"property": "adsorption energy", "adsorbate": "C4F8", "adsorbate_name": "octafluorocyclobutane", "adsorbate_formula": "C4F8", "surface": "TiN(111), with a full layer of O in the places of the next N, and H on one O in three", "series": ["Adsorption of the fluorocarbons on TiN(111), with a full layer of O in the places of the next N, and H on one O in three, changing the carbon frame", "Adsorption of C4F8 on the metals, nitrides and oxides that meet in selective deposition, changing the surface", "Adsorption of C4F8 on TiN(111), changing how the surface is ended"], "definition": "The energy of the slab with one adsorbate, less those of the relaxed clean slab and the free adsorbate, so that a negative one means binding. It has no zero-point, thermal or spin–orbit term.", "method": "Plane-wave PAW DFT, with a dipole correction and Gaussian smearing of 0.2 eV, extrapolated to none. r²SCAN+rVV10 relaxed the slabs at a cutoff of 570 eV with a shifted 2×2 mesh, and their energies are single points with a shifted 3×3 mesh. rev-vdW-DF2 and vdW-DF2 each relaxed the lowest structure and its references again, with no search of its own (so a looser form may be lower in it) and with the slab scaled to its own lattice, at 510 eV (570 for vdW-DF2). The free adsorbate is in a box, at Γ with 0.01 eV of smearing, relaxed from a conformer that the learned potential OrbMol chose. The DFT code's cutoffs are the middle of a smooth edge, and its single points have its search for lower electronic states. The slab's runs have no spin.", "slab": "The slab was cut from the bulk crystal, with 7 atomic layers, of which 4 are Ti. The lowest 3 are held at the bulk's places. A held layer of O covers its back. Its cell has 48 Ti, 36 N, 24 O and 4 H, and one adsorbate on one side, which is 1.08 per nm².", "search": "The learned potential PET-MAD with D3 and another learned potential proposed poses from 240 starts and 48 further moves. DFT took a few steps in 10 trials, and went on to relax 4. The search was for the whole molecule, and didn't look for its reactions, whose products may lie much lower. Starts were put in contact, so a barrier may lie between the gas and a structure here.", "known_errors": "This sort of face wasn't checked against measurements. On others r²SCAN+rVV10 mostly bound small adsorbates too strongly, with mean errors of 23% for atoms, radicals and CO on bare metals, 31% for other molecules there and 41% on bare conducting compounds. Against the RPA on its own structures, on Cu, Ru, Mo and TiN, r²SCAN+rVV10 bound molecules more strongly by 0.42 eV on average (44%, in 38 cases), and atoms and radicals by 0.45 eV (12%, in 17). rev-vdW-DF2 did so by 21% and 13%. In 70 random cases, two searches that were at least as thorough as this one differed by over 0.05 eV in five (by up to 1.2 eV, or about 50%), and in a sixth only one of them found a minimum with the molecule whole. So a lower structure is missed in a few per cent or more. In 25 cases, 1.3 to 2 times the area moved the energy by 0.02 eV on average (1%), and 0.19 at most. On ten metallic faces two more held layers moved CO's and O's energies by 0.06 eV on average (2%), and by 0.13 at most.", "notes": ["The full, ordered layer is an idealised ending."], "adsorption_energy_eV": {"r²SCAN+rVV10": -0.49, "rev-vdW-DF2": -0.36, "vdW-DF2": -0.42}, "agreement": "The 3 functionals agree on the sign. They span 0.13 eV, or 27% of r²SCAN+rVV10's value.", "in_r²SCAN+rVV10": {"geometry": {"about": "A bond here is a distance within 0.4 Å of the sum of two covalent radii, or 0.3 Å with H.", "binding": "No atom of it is within bonding distance of the surface. It accepts 1 hydrogen bond.", "hydrogen_bonds_ang": [{"surface O–H···F": 2.17}], "height_of_its_lowest_F_over_the_outermost_O_ang": 2.44, "largest_move_in_the_slab_but_for_H_ang": {"O": 0.02}, "shortest_distance_to_its_periodic_images_ang": 6.95}, "parts_of_the_energy_eV": {"straining_the_slab": 0.0, "straining_the_adsorbate": 0.01, "joining_the_two_in_those_shapes": -0.5}, "rVV10's_term_within_the_whole_eV": -0.32, "bader_charges_e": {"net_on_the_adsorbate's_atoms": -0.02, "at_its_closest_bonds_before_and_after": {"surface H (which had bonds to 1 O)": [0.61, 0.62], "adsorbate F (which had bonds to 1 C)": [-0.65, -0.66]}}, "dipole_of_the_free_adsorbate_debye": 0.0, "work_function_clean_and_covered_eV": [3.53, 3.55], "structure": {"about": "In Å, from the slab's nearest atom, with z along the outward normal.", "cell_ang": [[10.347, 0.0, 0.0], [-5.174, 8.961, 0.0], [0.0, 0.0, 31.0]], "adsorbate": ["F -0.91 1.54 4.34", "C -0.76 2.66 3.64", "F -1.67 3.57 4.02", "C -0.72 2.49 2.08", "F -0.53 1.21 1.72", "F -1.76 3.01 1.44", "C 0.61 3.33 2.04", "F 0.42 4.58 1.60", "F 1.64 2.77 1.40", "C 0.69 3.26 3.61", "F 1.61 2.38 4.02", "F 0.85 4.42 4.23"], "nearest_atoms_of_the_slab": ["H 0.00 0.00 0.00", "H -2.58 4.47 0.00", "H 2.59 4.46 0.00", "O -2.58 4.48 -0.96", "O 2.59 1.48 -1.07", "O 0.00 2.98 -1.05", "O 0.00 -0.01 -0.96", "O 0.00 5.97 -1.07", "O -2.58 1.48 -1.07", "O 2.59 4.47 -0.96", "Ti -1.68 2.91 -2.09", "Ti 0.79 4.48 -2.09", "Ti 0.91 1.56 -2.08"]}}, "as_the_other_functionals_relaxed_it": {"rev-vdW-DF2": {"lattice_longer_by_percent": 0.1, "binding": "No atom of it is within bonding distance of the surface, and it has no ordinary hydrogen bond.", "distance_from_its_F_to_H_ang": 2.24}, "vdW-DF2": {"lattice_longer_by_percent": 2.5, "binding": "No atom of it is within bonding distance of the surface, and it has no ordinary hydrogen bond.", "distance_from_its_F_to_H_ang": 2.25}}, "orbital_levels_from_the_vacuum_eV": {"about": "An empty level within 1.2 eV of the vacuum is left out.", "r²SCAN+rVV10": {"free_adsorbate": {"highest_filled": -8.22, "lowest_empty": -1.9}}}, "runs_below": "They are those on the slab with its adsorbate, and any that ran out of memory. The references' had like inputs, and are left out with their warnings. The first steps were stopped after six on purpose, which the DFT code can call a failure.", "run_times": ["relaxations with a learned potential, and not DFT (124 atoms): 28 s on one shared H100.", "search for poses with the learned potential PET-MAD-S 1.6.0 and D3 (124 atoms): 776 s on 16 vCPUs (Intel Xeon).", "r²SCAN+rVV10 first steps from several poses in the DFT code, 3 runs (124 atoms): 346 to 948 s each on 8 vCPUs (AMD EPYC, Intel Xeon).", "r²SCAN+rVV10 relaxation, 3 runs (124 atoms): 77 to 124 s each on 8 vCPUs (AMD EPYC, Intel Xeon).", "run in the DFT code that needed more memory, 2 runs: 444 to 1,024 s each on 8 vCPUs (AMD EPYC, Intel Xeon).", "r²SCAN+rVV10 single point (124 atoms): 348 s on 16 vCPUs (AMD EPYC).", "r²SCAN+rVV10 single point, 3 runs (124 atoms): 425 to 554 s each on 8 vCPUs (AMD EPYC).", "rev-vdW-DF2 relaxation (124 atoms): 553 s on 8 vCPUs (Intel Xeon).", "rev-vdW-DF2 single point (124 atoms): 314 s on 8 vCPUs (Intel Xeon).", "vdW-DF2 relaxation (124 atoms): 419 s on 8 vCPUs (Intel Xeon).", "vdW-DF2 single point (124 atoms): 109 s on 16 vCPUs (Intel Xeon)."]}